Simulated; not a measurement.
{"formula": "La3Au3Sb4", "space_group": "I-43d", "property": "core-level binding energy in X-ray photoemission", "of": {"line": "Au 4f7/2"}, "method": {"name": "HSE06 without the valence electrons' spin–orbit coupling, with a core electron taken out of one atom in a supercell of 40 atoms, and the valence electrons relaxed (ΔSCF)", "program": "dft", "known_error": "In our tests without moments, this calculation in HSE06 put 15 measured lines of elements past Ti too low by 0.4 to 2.8 eV, so only differences between one element's crystals should be set against measurements."}, "notes": ["The hole leaves the supercell charged. The DFT code adds 0.09 eV for its periodic images, with the electrons' permittivity of 22.5 that it gives in r²SCAN.", "Counted from the valence band's top, an energy tells as much of that top as of the atom's charge, and a spectrum that is counted from the Fermi level would lie higher.", "If the valence band's top is mainly of the p states of Sb, spin–orbit coupling would raise it, and the energy with it, by tenths of an eV.", "The energies are the calculation's own, with no measured line to set their scale. In the supercell, the DFT code's search for a lower state of the electrons was off. Satellites, vibrations and surfaces are left out.", "The remaining notes are on the crystal's structure and ground state.", "Without spin–orbit coupling, a narrow gap in r²SCAN+rVV10 of a compound of Sb, Te, Hg or Tl can be too wide as well as too narrow.", "With spin–orbit coupling a gap in r²SCAN+rVV10 is usually too narrow, so it needn't be nearer the real one than the gap without."], "caution": "The crystal's structure or ground state is in some doubt; see the notes after the results.", "values": {"binding_energy_from_the_valence_band_top_eV": 83.61, "counted_from": "the valence band's top"}, "structure": {"cell": {"a": 10.158}, "sites": [["La", "12a", 0.375, 0, 0.25], ["Au", "12b", 0.875, 0, 0.25], ["Sb", "16c", 0.0846, 0.0846, 0.0846]], "relaxed_in": "r²SCAN+rVV10", "starting_structure": "a calculated one from the Materials Project"}, "ground_state": {"method": "r²SCAN+rVV10", "program": "dft", "energy_above_hull_meV_per_atom": 0, "magnetic_order": "none"}, "notes_on_the_results": {"notes": ["The same calculation in plain r²SCAN gives 84.79 eV. Part of that difference is the core's own, and alike in all of the element's crystals.", "The remaining notes are on the crystal's structure and ground state.", "The ground state's band edges weren't searched for again with spin–orbit coupling, so its gap with that may be too wide."]}, "run_times": {"this_property": ["HSE06 single point (20 atoms, 16 k-points): 49 s on 16 vCPUs (AMD EPYC).", "r²SCAN DFPT permittivity and Born charges with their ground state (20 atoms, 4×4×4 k-mesh, further k-points of its own for the field's response): 94 s on 16 vCPUs (AMD EPYC).", "pydefect, image-charge correction: 2 s on 4 vCPUs (AMD EPYC).", "HSE06 ΔSCF core-level binding energy from a ground state and a spin-polarised core-hole run (40 atoms, 2×2×2 k-mesh): 24 min on 32 vCPUs (AMD EPYC).", "r²SCAN+rVV10 single point (20 atoms, 16 k-points): 15 s on 4 vCPUs (AMD EPYC).", "r²SCAN single point (20 atoms, 16 k-points): 15 s on 4 vCPUs (AMD EPYC).", "r²SCAN ΔSCF core-level binding energy from a ground state and a spin-polarised core-hole run (40 atoms, 2×2×2 k-mesh): 1.7 min on 16 vCPUs (AMD EPYC).", "Together these used 14 vCPU-hours."]}}